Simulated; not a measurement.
{"formula": "Lu2GeO5", "space_group": "P2_1/c", "property": "infrared spectrum", "method": {"name": "r²SCAN, from the harmonic vibrations at Γ and the Born charges", "program": "dft", "known_error": "In our tests of r²SCAN on 200 measured infrared and Raman lines of 41 crystals, half of the frequencies were within 1.6% and nine in ten within 7%, soft ones worst, but no intensity was compared with a measurement."}, "notes": ["By symmetry, the optical modes are 24Ag + 24Bg, seen in Raman spectra alone; and 23Au + 22Bu, seen in infrared spectra alone.", "Only a few kinds of bond are examined in naming a mode's motion, so it may also stretch others.", "The lines are at their harmonic, transverse frequencies. Stability away from Γ wasn't calculated. Intensities are areas, averaged over directions and for a mole of the formula as it's written. A relative one has the largest as 100, and is null where symmetry forbids the line. Brackets give the direction of the field that is absorbed. Only the main shares of the kinetic energy are given.", "The remaining notes are on the crystal's structure and ground state.", "The gap in r²SCAN is typically 20 to 30% too narrow, by our tests."], "values": {"infrared_active_lines": 45, "strongest_line_cm-1": 379, "its_intensity_km_per_mol": 817, "total_intensity_km_per_mol": 5382, "highest_polar_longitudinal_frequency_cm-1": 858, "lines": [{"frequency_cm-1": 63, "symmetry": "Ag", "relative_intensity": null, "raman_active": true, "kinetic_energy": "Lu 71%, Ge 18%"}, {"frequency_cm-1": 68, "symmetry": "Bg", "relative_intensity": null, "raman_active": true, "kinetic_energy": "Lu 73%"}, {"frequency_cm-1": 79, "symmetry": "Au (∥ b)", "relative_intensity": 0, "raman_active": false, "kinetic_energy": "Lu 90%"}, {"frequency_cm-1": 82, "symmetry": "Bu (⊥ b)", "relative_intensity": 3, "raman_active": false, "kinetic_energy": "Lu 88%"}, {"frequency_cm-1": 84, "symmetry": "Ag", "relative_intensity": null, "raman_active": true, "kinetic_energy": "Lu 95%"}, {"frequency_cm-1": 88, "symmetry": "Au (∥ b)", "relative_intensity": 0, "raman_active": false, "kinetic_energy": "Lu 89%"}, {"frequency_cm-1": 90, "symmetry": "Bg", "relative_intensity": null, "raman_active": true, "kinetic_energy": "Lu 77%"}, {"frequency_cm-1": 97, "symmetry": "Ag", "relative_intensity": null, "raman_active": true, "kinetic_energy": "Lu 91%"}, {"frequency_cm-1": 110, "symmetry": "Bu (⊥ b)", "relative_intensity": 0, "raman_active": false, "kinetic_energy": "Lu 85%"}, {"frequency_cm-1": 114, "symmetry": "Au (∥ b)", "relative_intensity": 0, "raman_active": false, "kinetic_energy": "Lu 89%"}, {"frequency_cm-1": 115, "symmetry": "Bg", "relative_intensity": null, "raman_active": true, "kinetic_energy": "Lu 40%, O 31%, Ge 29%"}, {"frequency_cm-1": 120, "symmetry": "Ag", "relative_intensity": null, "raman_active": true, "kinetic_energy": "Lu 95%"}, {"frequency_cm-1": 124, "symmetry": "Au (∥ b)", "relative_intensity": 0, "raman_active": false, "kinetic_energy": "Lu 85%"}, {"frequency_cm-1": 131, "symmetry": "Bg", "relative_intensity": null, "raman_active": true, "kinetic_energy": "Lu 89%"}, {"frequency_cm-1": 133, "symmetry": "Ag", "relative_intensity": null, "raman_active": true, "kinetic_energy": "Lu 83%"}, {"frequency_cm-1": 135, "symmetry": "Au (∥ b)", "relative_intensity": 0, "raman_active": false, "kinetic_energy": "Lu 58%, Ge 30%"}, {"frequency_cm-1": 136, "symmetry": "Bg", "relative_intensity": null, "raman_active": true, "kinetic_energy": "Lu 63%, Ge 27%"}, {"frequency_cm-1": 143, "symmetry": "Ag", "relative_intensity": null, "raman_active": true, "kinetic_energy": "Lu 72%, O 17%"}, {"frequency_cm-1": 152, "symmetry": "Bu (⊥ b)", "relative_intensity": 4, "raman_active": false, "kinetic_energy": "Lu 75%"}, {"frequency_cm-1": 162, "symmetry": "Au (∥ b)", "relative_intensity": 0, "raman_active": false, "kinetic_energy": "Ge 44%, O 42%", "motion": "shifts GeO₄ groups"}, {"frequency_cm-1": 163, "symmetry": "Ag", "relative_intensity": null, "raman_active": true, "kinetic_energy": "Ge 42%, O 40%, Lu 17%"}, {"frequency_cm-1": 163, "symmetry": "Bu (⊥ b)", "relative_intensity": 10, "raman_active": false, "kinetic_energy": "O 40%, Lu 36%, Ge 24%"}, {"frequency_cm-1": 165, "symmetry": "Bg", "relative_intensity": null, "raman_active": true, "kinetic_energy": "Lu 64%, O 29%"}, {"frequency_cm-1": 177, "symmetry": "Bu (⊥ b)", "relative_intensity": 12, "raman_active": false, "kinetic_energy": "Lu 44%, O 38%, Ge 18%"}, {"frequency_cm-1": 181, "symmetry": "Ag", "relative_intensity": null, "raman_active": true, "kinetic_energy": "Ge 36%, O 34%, Lu 30%"}, {"frequency_cm-1": 182, "symmetry": "Bg", "relative_intensity": null, "raman_active": true, "kinetic_energy": "O 35%, Lu 34%, Ge 31%"}, {"frequency_cm-1": 188, "symmetry": "Au (∥ b)", "relative_intensity": 1, "raman_active": false, "kinetic_energy": "O 59%, Lu 28%"}, {"frequency_cm-1": 195, "symmetry": "Bu (⊥ b)", "relative_intensity": 7, "raman_active": false, "kinetic_energy": "Lu 69%, O 16%"}, {"frequency_cm-1": 198, "symmetry": "Au (∥ b)", "relative_intensity": 0, "raman_active": false, "kinetic_energy": "O 66%, Ge 22%"}, {"frequency_cm-1": 205, "symmetry": "Bg", "relative_intensity": null, "raman_active": true, "kinetic_energy": "Lu 62%, O 33%"}, {"frequency_cm-1": 217, "symmetry": "Bu (⊥ b)", "relative_intensity": 6, "raman_active": false, "kinetic_energy": "O 57%, Ge 27%, Lu 16%"}, {"frequency_cm-1": 221, "symmetry": "Bu (⊥ b)", "relative_intensity": 23, "raman_active": false, "kinetic_energy": "O 76%, Lu 18%"}, {"frequency_cm-1": 222, "symmetry": "Au (∥ b)", "relative_intensity": 36, "raman_active": false, "kinetic_energy": "O 51%, Lu 27%, Ge 21%"}, {"frequency_cm-1": 223, "symmetry": "Ag", "relative_intensity": null, "raman_active": true, "kinetic_energy": "O 75%, Ge 16%"}, {"frequency_cm-1": 229, "symmetry": "Bg", "relative_intensity": null, "raman_active": true, "kinetic_energy": "Lu 47%, O 38%, Ge 15%"}, {"frequency_cm-1": 232, "symmetry": "Ag", "relative_intensity": null, "raman_active": true, "kinetic_energy": "O 62%, Ge 29%"}, {"frequency_cm-1": 242, "symmetry": "Bg", "relative_intensity": null, "raman_active": true, "kinetic_energy": "O 64%, Ge 24%"}, {"frequency_cm-1": 258, "symmetry": "Ag", "relative_intensity": null, "raman_active": true, "kinetic_energy": "O 59%, Ge 33%"}, {"frequency_cm-1": 265, "symmetry": "Bg", "relative_intensity": null, "raman_active": true, "kinetic_energy": "O 60%, Ge 23%, Lu 17%"}, {"frequency_cm-1": 273, "symmetry": "Au (∥ b)", "relative_intensity": 3, "raman_active": false, "kinetic_energy": "O 79%", "motion": "turns GeO₄ groups"}, {"frequency_cm-1": 278, "symmetry": "Bu (⊥ b)", "relative_intensity": 25, "raman_active": false, "kinetic_energy": "O 65%, Ge 28%"}, {"frequency_cm-1": 287, "symmetry": "Bu (⊥ b)", "relative_intensity": 7, "raman_active": false, "kinetic_energy": "O 67%, Ge 29%"}, {"frequency_cm-1": 289, "symmetry": "Ag", "relative_intensity": null, "raman_active": true, "kinetic_energy": "O 62%, Ge 30%"}, {"frequency_cm-1": 295, "symmetry": "Bg", "relative_intensity": null, "raman_active": true, "kinetic_energy": "O 74%", "motion": "turns GeO₄ groups"}, {"frequency_cm-1": 295, "symmetry": "Au (∥ b)", "relative_intensity": 0, "raman_active": false, "kinetic_energy": "O 75%", "motion": "turns GeO₄ groups"}, {"frequency_cm-1": 308, "symmetry": "Au (∥ b)", "relative_intensity": 2, "raman_active": false, "kinetic_energy": "O 92%", "motion": "bends GeO₄ groups"}, {"frequency_cm-1": 310, "symmetry": "Bu (⊥ b)", "relative_intensity": 17, "raman_active": false, "kinetic_energy": "O 84%", "motion": "stretches Lu–O"}, {"frequency_cm-1": 322, "symmetry": "Bu (⊥ b)", "relative_intensity": 46, "raman_active": false, "kinetic_energy": "O 86%", "motion": "stretches Lu–O"}, {"frequency_cm-1": 326, "symmetry": "Ag", "relative_intensity": null, "raman_active": true, "kinetic_energy": "O 95%", "motion": "turns GeO₄ groups"}, {"frequency_cm-1": 334, "symmetry": "Bg", "relative_intensity": null, "raman_active": true, "kinetic_energy": "O 93%", "motion": "stretches Lu–O"}, {"frequency_cm-1": 359, "symmetry": "Au (∥ b)", "relative_intensity": 69, "raman_active": false, "kinetic_energy": "O 81%", "motion": "stretches Lu–O"}, {"frequency_cm-1": 361, "symmetry": "Ag", "relative_intensity": null, "raman_active": true, "kinetic_energy": "O 92%", "motion": "bends GeO₄ groups"}, {"frequency_cm-1": 367, "symmetry": "Ag", "relative_intensity": null, "raman_active": true, "kinetic_energy": "O 93%", "motion": "stretches Lu–O"}, {"frequency_cm-1": 368, "symmetry": "Bg", "relative_intensity": null, "raman_active": true, "kinetic_energy": "O 97%", "motion": "stretches Lu–O"}, {"frequency_cm-1": 371, "symmetry": "Au (∥ b)", "relative_intensity": 6, "raman_active": false, "kinetic_energy": "O 80%, Ge 19%", "motion": "bends GeO₄ groups"}, {"frequency_cm-1": 379, "symmetry": "Bu (⊥ b)", "relative_intensity": 100, "raman_active": false, "kinetic_energy": "O 81%, Ge 17%", "motion": "bends GeO₄ groups"}, {"frequency_cm-1": 387, "symmetry": "Bu (⊥ b)", "relative_intensity": 2, "raman_active": false, "kinetic_energy": "O 94%", "motion": "stretches Lu–O"}, {"frequency_cm-1": 390, "symmetry": "Ag", "relative_intensity": null, "raman_active": true, "kinetic_energy": "O 98%", "motion": "bends GeO₄ groups"}, {"frequency_cm-1": 397, "symmetry": "Bg", "relative_intensity": null, "raman_active": true, "kinetic_energy": "O 87%", "motion": "bends GeO₄ groups"}, {"frequency_cm-1": 403, "symmetry": "Au (∥ b)", "relative_intensity": 7, "raman_active": false, "kinetic_energy": "O 86%", "motion": "bends GeO₄ groups"}, {"frequency_cm-1": 410, "symmetry": "Bg", "relative_intensity": null, "raman_active": true, "kinetic_energy": "O 85%", "motion": "bends GeO₄ groups"}, {"frequency_cm-1": 417, "symmetry": "Au (∥ b)", "relative_intensity": 0, "raman_active": false, "kinetic_energy": "O 88%", "motion": "stretches Lu–O"}, {"frequency_cm-1": 426, "symmetry": "Bu (⊥ b)", "relative_intensity": 4, "raman_active": false, "kinetic_energy": "O 96%", "motion": "stretches Lu–O"}, {"frequency_cm-1": 431, "symmetry": "Bg", "relative_intensity": null, "raman_active": true, "kinetic_energy": "O 87%", "motion": "bends GeO₄ groups"}, {"frequency_cm-1": 438, "symmetry": "Ag", "relative_intensity": null, "raman_active": true, "kinetic_energy": "O 98%", "motion": "stretches Lu–O"}, {"frequency_cm-1": 447, "symmetry": "Au (∥ b)", "relative_intensity": 16, "raman_active": false, "kinetic_energy": "O 97%", "motion": "stretches Lu–O"}, {"frequency_cm-1": 459, "symmetry": "Bg", "relative_intensity": null, "raman_active": true, "kinetic_energy": "O 96%", "motion": "stretches Lu–O"}, {"frequency_cm-1": 467, "symmetry": "Ag", "relative_intensity": null, "raman_active": true, "kinetic_energy": "O 91%", "motion": "bends GeO₄ groups"}, {"frequency_cm-1": 473, "symmetry": "Bu (⊥ b)", "relative_intensity": 9, "raman_active": false, "kinetic_energy": "O 96%", "motion": "bends GeO₄ groups"}, {"frequency_cm-1": 481, "symmetry": "Ag", "relative_intensity": null, "raman_active": true, "kinetic_energy": "O 90%", "motion": "bends GeO₄ groups"}, {"frequency_cm-1": 492, "symmetry": "Bg", "relative_intensity": null, "raman_active": true, "kinetic_energy": "O 92%", "motion": "bends GeO₄ groups"}, {"frequency_cm-1": 495, "symmetry": "Bu (⊥ b)", "relative_intensity": 14, "raman_active": false, "kinetic_energy": "O 93%", "motion": "stretches Lu–O"}, {"frequency_cm-1": 508, "symmetry": "Au (∥ b)", "relative_intensity": 10, "raman_active": false, "kinetic_energy": "O 93%", "motion": "bends GeO₄ groups"}, {"frequency_cm-1": 530, "symmetry": "Ag", "relative_intensity": null, "raman_active": true, "kinetic_energy": "O 98%", "motion": "stretches Lu–O"}, {"frequency_cm-1": 535, "symmetry": "Bu (⊥ b)", "relative_intensity": 6, "raman_active": false, "kinetic_energy": "O 97%", "motion": "stretches Lu–O"}, {"frequency_cm-1": 550, "symmetry": "Au (∥ b)", "relative_intensity": 0, "raman_active": false, "kinetic_energy": "O 99%", "motion": "stretches Lu–O"}, {"frequency_cm-1": 575, "symmetry": "Bg", "relative_intensity": null, "raman_active": true, "kinetic_energy": "O 98%", "motion": "stretches Lu–O"}, {"frequency_cm-1": 681, "symmetry": "Au (∥ b)", "relative_intensity": 4, "raman_active": false, "kinetic_energy": "O 90%", "motion": "stretches Ge–O antisymmetrically"}, {"frequency_cm-1": 685, "symmetry": "Bu (⊥ b)", "relative_intensity": 61, "raman_active": false, "kinetic_energy": "O 90%", "motion": "stretches Ge–O antisymmetrically"}, {"frequency_cm-1": 689, "symmetry": "Ag", "relative_intensity": null, "raman_active": true, "kinetic_energy": "O 90%", "motion": "stretches Ge–O antisymmetrically"}, {"frequency_cm-1": 692, "symmetry": "Bg", "relative_intensity": null, "raman_active": true, "kinetic_energy": "O 89%", "motion": "stretches Ge–O antisymmetrically"}, {"frequency_cm-1": 724, "symmetry": "Bu (⊥ b)", "relative_intensity": 57, "raman_active": false, "kinetic_energy": "O 87%", "motion": "stretches Ge–O antisymmetrically"}, {"frequency_cm-1": 745, "symmetry": "Bg", "relative_intensity": null, "raman_active": true, "kinetic_energy": "O 89%", "motion": "stretches Ge–O antisymmetrically"}, {"frequency_cm-1": 747, "symmetry": "Au (∥ b)", "relative_intensity": 0, "raman_active": false, "kinetic_energy": "O 89%", "motion": "stretches Ge–O antisymmetrically"}, {"frequency_cm-1": 748, "symmetry": "Ag", "relative_intensity": null, "raman_active": true, "kinetic_energy": "O 89%", "motion": "stretches Ge–O"}, {"frequency_cm-1": 773, "symmetry": "Au (∥ b)", "relative_intensity": 59, "raman_active": false, "kinetic_energy": "O 85%", "motion": "stretches Ge–O antisymmetrically"}, {"frequency_cm-1": 779, "symmetry": "Bu (⊥ b)", "relative_intensity": 11, "raman_active": false, "kinetic_energy": "O 88%", "motion": "stretches Ge–O"}, {"frequency_cm-1": 792, "symmetry": "Ag", "relative_intensity": null, "raman_active": true, "kinetic_energy": "O 82%, Ge 18%", "motion": "stretches Ge–O antisymmetrically"}, {"frequency_cm-1": 803, "symmetry": "Bg", "relative_intensity": null, "raman_active": true, "kinetic_energy": "O 94%", "motion": "stretches Ge–O"}, {"frequency_cm-1": 822, "symmetry": "Au (∥ b)", "relative_intensity": 15, "raman_active": false, "kinetic_energy": "O 95%", "motion": "stretches Ge–O"}, {"frequency_cm-1": 837, "symmetry": "Bg", "relative_intensity": null, "raman_active": true, "kinetic_energy": "O 88%", "motion": "stretches Ge–O antisymmetrically"}, {"frequency_cm-1": 846, "symmetry": "Ag", "relative_intensity": null, "raman_active": true, "kinetic_energy": "O 96%", "motion": "stretches Ge–O"}, {"frequency_cm-1": 850, "symmetry": "Bu (⊥ b)", "relative_intensity": 4, "raman_active": false, "kinetic_energy": "O 92%", "motion": "stretches Ge–O"}]}, "structure": {"cell": {"a": 9.167, "b": 6.793, "c": 6.652, "beta": 98.05}, "sites": [["Lu", "4e", 0.0324, 0.1193, 0.2262], ["Lu", "4e", 0.3478, 0.1433, 0.9744], ["Ge", "4e", 0.3002, 0.6039, -0.0203], ["O", "4e", 0.1073, 0.648, 0.969], ["O", "4e", 0.1049, 0.1196, 0.9115], ["O", "4e", 0.281, 0.0672, 0.2734], ["O", "4e", 0.3632, 0.0744, 0.6583], ["O", "4e", 0.404, 0.6835, 0.4853]], "relaxed_in": "r²SCAN", "starting_structure": "a calculated one from the Open Quantum Materials Database"}, "ground_state": {"method": "r²SCAN", "program": "dft", "energy_above_hull_meV_per_atom": 13, "magnetic_order": "none"}, "notes_on_the_results": {"notes": ["The Born charges, as means over directions and each element's atoms, are 3.71 for Lu, 3.32 for Ge and −2.15 for O. A line's dipole needn't follow from the mean Born charges, since their principal values run from −3.06 to −1.21 for O."]}, "run_times": {"this_property": ["r²SCAN DFPT Γ-point phonons, permittivity and Born charges with their ground state (32 atoms, 24 k-points, further k-points of its own for the field's response): 2.2 min on 16 vCPUs (AMD EPYC)."]}}